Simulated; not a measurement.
{"capacitor": "A film of polar (Pca2₁) ZrO₂ (001), 8 cation planes thick, at the polar bulk's lattice, between Ti-ended TiN(111) electrodes, with 1/2 O added and 1/2 H added for each outermost cation at the top face", "model": "It's a periodic stack at 0 K, which starts as one domain with abrupt, coherent interfaces, though the search may move their outermost anions. One slab of the electrode joins the film's top to the next image's bottom, which shorts the capacitor. The cell's area is 80.0 Å², each plane has 6 of the film's cations, and the electrodes are strained onto it. Unless a change is named, the film starts stoichiometric, with each face ending in half of a plane of O, one for each outermost cation. Polarisation is counted from the cubic fluorite's, with every O kept between its two planes of cations.", "method": "Plane-wave PAW DFT in VASP 6.6.1 at 520 eV, with 2 irreducible k-points, Gaussian smearing of 0.15 eV and no spin. For each face the learned potential PET-MAD proposed structures, from a basin-hopping search of the registry and the outermost atoms' places, at one orientation of the electrode. Where it found several low ones, they were ranked by three DFT steps each, in a film of 6 cation planes whose middle was held as in the bulk. The whole stack's atoms and its third cell vector were then relaxed in r²SCAN+rVV10, with PET-MAD proposing the steps. Every other method is a single point on that structure. A barrier is the distance from the Fermi level to the film's band edge, extrapolated to its outermost cations along the straight line of the electrostatic potential at its middle's atoms, whose slope is the field. In a polar (001) fluorite that line is fitted with a tail from each face, which falls to 31% a plane, so its field is the one that the middle would have without the faces' distortions. r²SCAN+rVV10's edges are those of a crystal that repeats the film's middle, on a Γ-centred mesh and without spin–orbit coupling. Each other method's edges are those, moved by its difference from r²SCAN+rVV10 in the bulk. r²SCAN+rVV10, PBEsol, LDA and RPBE, whose gaps are too small, are each self-consistent in the whole stack, as is TASK, whose gap is wider. The values with HSE06's edges keep r²SCAN+rVV10's potential and Fermi level in the stack. The polarisation is the Berry phase of the crystal that repeats the middle, and the displacement field adds the electrons' response to the film's field, by PBEsol's optical permittivity. A layer's offset is null where it lacks a fifth or more of the bulk's anions. A contact is a pair within 1.2 times the sum of its covalent radii, and isn't a bond where anions lie between two metals.", "known_errors": "These ideal interfaces miss our marks against measured ones, which are rough, oxidised and full of defects. Our 52 barriers with HSE06's edges are a mean of 0.6 eV (28%) off, counting three that we couldn't calculate as wholly wrong, and their changes between electrodes 0.47 eV (94%), with 71% of signs right. In GaN the Fermi level always came out too near the valence band, by up to 1.2 eV. In our own tests, HSE06 in the whole stack differed from its edges alone by a mean of 0.15 eV, and by up to 0.7 (25%). An electrode twice as thick moved two stacks' barriers by up to 0.07 eV (3%), and Quantum ESPRESSO matched VASP's PBEsol barriers to a mean of 0.01 eV (under 1%). The barriers' changes on switching also miss our mark. Eight are a mean of 0.7 eV (130%) from measured ones, which is worse than guessing no change. SrRuO₃'s screening length on BaTiO₃ is 2.1 and 3.4 times two measured ones. An electrode twice as thick moved two stacks' changes by 0.05 eV (14 and 10%). The four built-in voltages that we checked against measurements were a mean of 1.3 V (about 190%) off, and two had the wrong sign. These energies have no measured values to be checked against. Faces of nearly the same energy can have very different barriers, and the search can miss a lower one. Between HfO₂, Hf₀.₅Zr₀.₅O₂ and ZrO₂ on one electrode, beyond the usual shift between those films, 30% of the barriers differed by over 0.25 eV (14% of their mean), and the worst by 2.5 eV, which can reverse the change on switching. So such a difference may come from the face that was found, and not from the film or electrode.", "doubts": ["Some of these results are doubtful; see the notes after them."], "the_film's_bulk": {"lattice": "stress-free", "atoms_in_its_cell": 12, "that_cell's_r²SCAN+rVV10_edges_A": [5.269, 5.059, 5.081], "angles_deg": [90.0, 90.0, 90.0], "gaps_eV": {"r²SCAN+rVV10": 4.39, "PBEsol": 3.83, "LDA": 3.79, "RPBE": 3.93, "TASK": 5.1, "HSE06": 5.53}, "the_polar_phase's_r²SCAN+rVV10_polarisation_across_the_film_uC_per_cm2": 54.3, "its_PBEsol_optical_permittivity": 5.43}, "the_electrodes": {"crystal": "rock-salt TiN", "face": "Ti-ended TiN(111)", "r²SCAN+rVV10_bulk_a_b_c_A": [4.222, 4.222, 4.222], "principal_strains_to_fit_the_film_percent": [1.9, 1.7], "atomic_planes": 7, "atoms_in_its_first_plane": {"Ti": 10}}, "on_switching": {"about": "Each polarity has its own lowest interfaces, so these include any change in their bonding or registry, which a real electrode may not follow. The effective screening length is ε₀ times the barrier's change over the displacement field's, and is negative where that bonding outweighs the imperfect screening.", "the_bottom_electrode": {"electron_barrier_with_the_polarisation_pointing_away_less_towards_it_eV": {"the_methods_agree_in_sign": "yes", "r²SCAN+rVV10_with_spin": 0.63}}, "the_top_electrode": {"electron_barrier_with_the_polarisation_pointing_away_less_towards_it_eV": {"the_methods_agree_in_sign": "yes", "PBEsol_on_a_finer_k-mesh": 0.09, "r²SCAN+rVV10_with_spin": 0.14}}, "built-in_voltage_as_the_top's_electron_barrier_less_the_bottom's_interpolated_to_no_displacement_field_V": {"the_methods_agree_in_sign": "yes"}, "mean_of_the_two_electron_barriers_upwards_less_downwards_eV": {"r²SCAN+rVV10": 0.26, "PBEsol": 0.2, "LDA": 0.19, "RPBE": 0.22, "TASK": 0.38, "the_methods_agree_in_sign": "yes"}, "energy_polarised_upwards_less_downwards_J_per_m2": {"r²SCAN+rVV10": -0.28, "PBEsol": -0.28, "LDA": -0.27, "RPBE": -0.28, "the_methods_agree_in_sign": "yes", "PBEsol_on_a_finer_k-mesh": -0.29, "r²SCAN+rVV10_with_spin": -0.3}, "r²SCAN+rVV10_voltage_on_the_top_electrode_that_would_make_both_equally_stable_to_first_order_V": 0.29}, "what_the_change_does": {"about": "These are against the same capacitor with no change. The changed face was searched afresh, so they include any change in its reconstruction or registry, which can outweigh a small change's own effect. The O comes from O₂ and the H comes from H₂ at 0 K, with no zero-point energy or correction of the molecule's binding.", "without_the_change": "It stays polar, with 85% of the bulk's polarisation across its middle.", "polarised_upwards": {"outcome": "It stays polar, with 94% of the bulk's polarisation across its middle.", "shift_of_the_top's_electron_barrier_eV": {"r²SCAN+rVV10": 0.42, "PBEsol": 0.33, "LDA": 0.32, "RPBE": 0.38, "TASK": 0.61, "the_methods_agree_in_sign": "yes"}, "energy_of_the_change_eV_for_each_OH_added": {"r²SCAN+rVV10": -6.42, "PBEsol": -6.01, "LDA": -6.63, "RPBE": -5.22, "the_methods_agree_in_sign": "yes", "PBEsol_on_a_finer_k-mesh": -6.01, "r²SCAN+rVV10_with_spin": -6.43}}, "polarised_downwards": {"outcome": "It stays polar, with 87% of the bulk's polarisation across its middle.", "shift_of_the_top's_electron_barrier_eV": {"PBEsol": 0.0, "the_methods_agree_in_sign": "too close to tell"}, "energy_of_the_change_eV_for_each_OH_added": {"r²SCAN+rVV10": -5.96, "PBEsol": -5.54, "LDA": -6.18, "RPBE": -4.76, "the_methods_agree_in_sign": "yes", "PBEsol_on_a_finer_k-mesh": -5.53, "r²SCAN+rVV10_with_spin": -5.93}}}, "polarised_upwards": {"outcome": "It stays polar, with 94% of the bulk's polarisation across its middle.", "between_the_outermost_cation_planes_A": 17.58, "barriers_at_the_bottom_and_top_eV": {"HSE06's edges on r²SCAN+rVV10's line-up": {"for_electrons": [1.28, 1.09], "for_holes": [4.31, 4.5]}, "r²SCAN+rVV10": {"for_electrons": [0.87, 0.68], "for_holes": [3.58, 3.77]}, "PBEsol": {"for_electrons": [0.72, 0.59], "for_holes": [3.16, 3.29]}, "LDA": {"for_electrons": [0.7, 0.58], "for_holes": [3.15, 3.27]}, "RPBE": {"for_electrons": [0.75, 0.61], "for_holes": [3.24, 3.38]}, "TASK": {"for_electrons": [1.05, 0.8], "for_holes": [4.11, 4.36]}, "PBEsol_on_a_finer_k-mesh": {"for_electrons": [0.72, 0.59], "for_holes": [3.16, 3.29]}, "r²SCAN+rVV10_with_spin": {"for_electrons": [0.84, 0.68], "for_holes": [3.61, 3.77]}}, "r²SCAN+rVV10_in_the_middle": {"upward_polarisation_of_its_structure_at_no_field_uC_per_cm2": 51.1, "upward_displacement_field_uC_per_cm2": 50.6, "strain_across_the_film_percent": -0.1}, "r²SCAN+rVV10_cation_planes_from_the_bottom": {"height_A": [0.0, 2.5, 5.04, 7.59, 10.13, 12.66, 15.2, 17.58], "cations'_offset_above_their_layer's_anions_A": [null, 0.26, 0.27, 0.28, 0.28, 0.28, 0.28, -0.02], "that_offset_in_the_bulk_A": [0.29, 0.29, 0.29, 0.29, 0.29, 0.29, 0.29, 0.29], "states_at_the_Fermi_level_per_eV_and_cation": [0.25, 0.017, 0.0021, 0.00027, 0.00033, 0.0034, 0.027, 0.17], "cations'_mean_Bader_charge_e": [2.22, 2.67, 2.68, 2.68, 2.68, 2.68, 2.63, 2.28]}, "r²SCAN+rVV10_interfaces": {"bottom": {"outermost_cations_to_the_electrode's_first_plane_A": 2.79, "that_plane's_buckling_A": 0.17, "outermost_non-metals'_heights_beyond_those_cations_A": {"O": [1.45, 1.5, 1.55, 1.55, 1.63, 1.67]}, "contacts_from_the_film_to_the_electrode": [{"pair": "O–Ti", "per_nm2": 22.5, "shortest_and_mean_A": [2.08, 2.15]}, {"pair": "Zr–Ti", "per_nm2": 26.3, "shortest_and_mean_A": [2.92, 3.46]}], "Bader_charge_of_the_electrode's_nearer_half_e_per_nm2": 6.01, "outermost_non-metals'_mean_Bader_charges_e": {"O": -1.41}, "search": "PET-MAD relaxed 192 structures, and DFT tried 4. In J/m² over the chosen one they had 0.03, 0.00, 0.02, 0.06 in r²SCAN+rVV10, roughly, and -0.03, 0.00, 0.00, 0.08 on PET-MAD."}, "top": {"outermost_cations_to_the_electrode's_first_plane_A": 2.73, "that_plane's_buckling_A": 0.21, "outermost_non-metals'_heights_beyond_those_cations_A": {"H": [-0.3, -0.26, 1.53], "O": [1.35, 1.38, 1.42, 1.42, 1.43, 1.47, 1.47, 1.55, 1.56]}, "contacts_from_the_film_to_the_electrode": [{"pair": "H–Ti", "per_nm2": 3.8, "shortest_and_mean_A": [1.99, 2.05]}, {"pair": "O–Ti", "per_nm2": 33.8, "shortest_and_mean_A": [2.07, 2.18]}, {"pair": "Zr–Ti", "per_nm2": 22.5, "shortest_and_mean_A": [2.96, 3.31]}], "the_film_is_reconstructed_here": "Its atoms under the outermost cations lie up to 0.7 Å from the bulk's sites.", "Bader_charge_of_the_electrode's_nearer_half_e_per_nm2": 9.55, "outermost_non-metals'_mean_Bader_charges_e": {"H": -0.66, "O": -1.4}, "search": "PET-MAD relaxed 192 structures, and DFT tried 4. In J/m² over the chosen one they had 0.02, 0.06, 0.00, 0.01 in r²SCAN+rVV10, roughly, and -0.11, -0.01, 0.00, 0.05 on PET-MAD."}}, "r²SCAN+rVV10_structure": {"formula": "O99Zr48H3Ti40N30", "cell_A": [[5.269, 0.0, 0.0], [0.0, 15.177, 0.0], [-1.293, -0.459, 30.151]], "only_these_atoms_are_printed": "those from 0.7 Å inside the outermost cations' planes to 3.7 Å outside", "atoms_x_y_z_A": "Ti 0.69 4.53 -2.89; Ti 3.33 3.05 -2.87; Ti 3.24 6.06 -2.83; Ti 0.59 7.55 -2.78; Ti 3.32 12.19 -2.78; Ti 0.70 10.56 -2.77; Ti 0.58 1.56 -2.77; Ti 3.22 9.09 -2.75; Ti 3.32 0.04 -2.72; Ti 0.67 13.68 -2.72; O 4.21 4.55 -1.67; O 1.54 3.11 -1.63; O 4.03 7.53 -1.55; O 1.49 6.04 -1.55; O 4.11 1.63 -1.50; O 1.44 8.95 -1.45; Zr 2.51 7.56 -0.04; Zr 5.16 15.08 -0.03; Zr 2.61 2.41 0.00; Zr 5.21 10.05 0.01; Zr 2.53 12.61 0.02; Zr 5.26 5.00 0.04; H 4.60 0.82 17.27; H 5.14 5.22 17.32; Zr 5.00 7.16 17.45; Zr 2.71 0.28 17.53; Zr 5.16 12.55 17.54; Zr 0.39 2.51 17.58; Zr 2.69 10.02 17.66; Zr 3.00 4.44 17.70; O 3.76 11.63 18.93; O 1.16 0.95 18.95; O 1.27 4.06 19.00; O 3.71 8.69 19.00; O 3.72 5.89 19.01; O 1.01 7.16 19.05; O 1.16 10.22 19.05; H 3.92 2.55 19.11; O 1.03 13.13 19.13; O 3.70 14.60 19.14; Ti 4.68 4.04 20.19; Ti 2.12 2.53 20.22; Ti 4.66 1.01 20.25; Ti 1.96 5.67 20.30; Ti 1.96 8.61 20.31; Ti 4.67 10.17 20.31; Ti 1.94 14.66 20.33; Ti 1.97 11.69 20.36; Ti 4.56 7.20 20.37; Ti 4.59 13.21 20.39"}}, "polarised_downwards": {"outcome": "It stays polar, with 87% of the bulk's polarisation across its middle.", "between_the_outermost_cation_planes_A": 17.6, "barriers_at_the_bottom_and_top_eV": {"HSE06's edges on r²SCAN+rVV10's line-up": {"for_electrons": [0.63, 1.22], "for_holes": [4.93, 4.34]}, "r²SCAN+rVV10": {"for_electrons": [0.22, 0.81], "for_holes": [4.2, 3.61]}, "PBEsol": {"for_electrons": [0.22, 0.7], "for_holes": [3.64, 3.16]}, "LDA": {"for_electrons": [0.22, 0.69], "for_holes": [3.6, 3.13]}, "RPBE": {"for_electrons": [0.19, 0.72], "for_holes": [3.77, 3.24]}, "TASK": {"for_electrons": [0.13, 0.96], "for_holes": [5.0, 4.17]}, "PBEsol_on_a_finer_k-mesh": {"for_electrons": [0.22, 0.69], "for_holes": [3.63, 3.17]}, "r²SCAN+rVV10_with_spin": {"for_electrons": [0.22, 0.81], "for_holes": [4.21, 3.61]}}, "upward_field_in_the_film_MV_per_cm": {"r²SCAN+rVV10": 3.3, "PBEsol": 2.7, "LDA": 2.7, "RPBE": 3.0, "TASK": 4.7}, "r²SCAN+rVV10_in_the_middle": {"upward_polarisation_of_its_structure_at_no_field_uC_per_cm2": -47.4, "upward_displacement_field_uC_per_cm2": -45.8, "strain_across_the_film_percent": 0.2}, "r²SCAN+rVV10_cation_planes_from_the_bottom": {"height_A": [0.0, 2.33, 4.89, 7.44, 9.98, 12.53, 15.08, 17.6], "cations'_offset_above_their_layer's_anions_A": [null, -0.23, -0.25, -0.26, -0.26, -0.26, -0.24, -0.24], "that_offset_in_the_bulk_A": [-0.29, -0.29, -0.29, -0.29, -0.29, -0.29, -0.29, -0.29], "states_at_the_Fermi_level_per_eV_and_cation": [0.34, 0.11, 0.065, 0.0064, 0.0014, 0.00083, 0.0058, 0.049], "nearest_phase_of_each_pair_of_neighbouring_layers": ["polar downwards, but distorted", "polar downwards", "polar downwards", "polar downwards", "polar downwards", "polar downwards", "polar downwards"], "cations'_mean_Bader_charge_e": [1.9, 2.63, 2.67, 2.68, 2.68, 2.68, 2.68, 2.61]}, "r²SCAN+rVV10_interfaces": {"bottom": {"outermost_cations_to_the_electrode's_first_plane_A": 2.6, "that_plane's_buckling_A": 0.29, "outermost_non-metals'_heights_beyond_those_cations_A": {"O": [1.27, 1.28, 1.31, 1.35, 1.51, 1.51]}, "contacts_from_the_film_to_the_electrode": [{"pair": "O–Ti", "per_nm2": 22.5, "shortest_and_mean_A": [2.01, 2.16]}, {"pair": "Zr–Ti", "per_nm2": 23.8, "shortest_and_mean_A": [2.74, 3.24]}], "the_film_is_reconstructed_here": "Its atoms under the outermost cations lie up to 0.7 Å from the bulk's sites.", "Bader_charge_of_the_electrode's_nearer_half_e_per_nm2": 5.75, "outermost_non-metals'_mean_Bader_charges_e": {"O": -1.42}, "search": "PET-MAD relaxed 192 structures, and DFT tried 4. In J/m² over the chosen one they had 0.04, 0.00, 0.00, 0.06 in r²SCAN+rVV10, roughly, and -0.00, 0.00, 0.04, 0.44 on PET-MAD."}, "top": {"outermost_cations_to_the_electrode's_first_plane_A": 2.87, "that_plane's_buckling_A": 0.19, "outermost_non-metals'_heights_beyond_those_cations_A": {"H": [1.18, 1.53, 1.72], "O": [1.1, 1.29, 1.5, 1.52, 1.52, 1.53, 1.71, 1.73, 1.78]}, "contacts_from_the_film_to_the_electrode": [{"pair": "H–Ti", "per_nm2": 6.3, "shortest_and_mean_A": [1.84, 1.93]}, {"pair": "O–Ti", "per_nm2": 30.0, "shortest_and_mean_A": [1.92, 2.16]}, {"pair": "Zr–Ti", "per_nm2": 22.5, "shortest_and_mean_A": [3.11, 3.42]}], "Bader_charge_of_the_electrode's_nearer_half_e_per_nm2": 9.8, "outermost_non-metals'_mean_Bader_charges_e": {"H": -0.62, "O": -1.36}, "search": "PET-MAD relaxed 192 structures, and DFT tried 4. In J/m² over the chosen one they had 0.04, 0.00, 0.02, 0.03 in r²SCAN+rVV10, roughly, and -0.01, 0.00, 0.01, 0.02 on PET-MAD."}}, "r²SCAN+rVV10_structure": {"formula": "O99Zr48H3Ti40N30", "cell_A": [[5.269, 0.0, 0.0], [0.0, 15.177, 0.0], [1.0, 6.496, 30.155]], "only_these_atoms_are_printed": "those from 0.7 Å inside the outermost cations' planes to 3.7 Å outside", "atoms_x_y_z_A": "N 5.16 13.63 -3.69; N 2.45 6.02 -3.69; N 5.10 7.52 -3.68; N 2.52 9.03 -3.68; Ti 0.63 3.01 -2.71; Ti 3.27 4.45 -2.70; Ti 0.84 12.05 -2.69; Ti 3.48 10.62 -2.68; Ti 3.34 1.52 -2.61; Ti 0.70 5.98 -2.59; Ti 3.40 13.61 -2.58; Ti 0.77 9.07 -2.56; Ti 0.77 15.15 -2.45; Ti 3.37 7.51 -2.42; O 4.34 12.01 -1.51; O 1.71 10.67 -1.51; O 4.09 3.14 -1.35; O 1.45 4.28 -1.31; O 1.76 13.48 -1.28; O 4.38 9.19 -1.27; Zr 0.33 2.50 -0.03; Zr 2.93 5.05 -0.02; Zr 2.75 15.06 0.01; Zr 0.11 7.62 0.01; Zr 0.15 12.88 0.02; Zr 2.77 9.78 0.02; Zr 0.09 5.13 17.55; Zr 2.76 12.41 17.56; Zr 0.13 10.23 17.58; Zr 2.81 7.62 17.62; Zr 0.07 15.16 17.65; Zr 2.70 2.41 17.67; O 4.37 11.58 18.70; H 1.20 7.01 18.78; O 1.67 11.20 18.89; O 3.69 0.56 19.11; O 3.31 9.02 19.12; O 3.71 6.30 19.12; O 1.06 1.83 19.13; H 0.49 8.94 19.13; O 0.71 14.13 19.32; H 3.00 13.34 19.32; O 3.45 3.38 19.33; O 0.80 4.75 19.38; Ti 1.74 9.53 20.36; Ti 1.74 6.39 20.43; Ti 4.40 7.96 20.43; Ti 1.67 12.58 20.47; Ti 1.76 0.39 20.49; Ti 4.31 14.12 20.50; Ti 4.42 1.90 20.50; Ti 4.32 4.90 20.53; Ti 4.32 11.01 20.53; Ti 1.74 3.35 20.55"}}, "notes_on_the_results": {"doubts": ["With the film polarised downwards, in r²SCAN+rVV10 a band edge at a face is within 0.3 eV of the Fermi level or past it, so carriers may spill into the film and screen it more than they would with the true gap.", "With the film polarised downwards, the bottom face's electron barrier hardly rises from PBEsol to r²SCAN+rVV10, though the gap does, so electrons in the film probably pin it, and its value with HSE06's edges may be too high.", "In the capacitor that it's compared with, in r²SCAN+rVV10 a band edge at a face is within 0.3 eV of the Fermi level or past it, so carriers may spill into the film and screen it more than they would with the true gap.", "In the capacitor that it's compared with, the top face's electron barrier hardly rises from PBEsol to r²SCAN+rVV10, though the gap does, so electrons in the film probably pin it, and its value with HSE06's edges may be too high."]}, "run_times": ["r²SCAN+rVV10 relaxation of the film's bulk crystal in VASP (12 atoms): 608 s on 32 vCPUs (AMD EPYC).", "r²SCAN+rVV10, PBEsol, LDA, RPBE, TASK band edges of the film's bulk crystal in VASP (12 atoms): 92 s on 32 vCPUs (AMD EPYC).", "HSE06 band edges of the film's bulk crystal in VASP (12 atoms): 2,387 s on 32 vCPUs (AMD EPYC).", "r²SCAN+rVV10 Berry phases and PBEsol optical permittivity of the film's bulk crystal in VASP (12 atoms): 736 s on 32 vCPUs (AMD EPYC).", "r²SCAN+rVV10 relaxation of an electrode's bulk crystal in VASP (8 atoms): 752 s on 16 vCPUs (AMD EPYC).", "r²SCAN+rVV10 relaxation and single points of a molecule in VASP, 2 runs (2 atoms): 117 to 313 s each on 16 vCPUs (AMD EPYC).", "search for an interface's structure with the learned potential PET-MAD, 4 runs (142 to 148 atoms): 577 to 816 s each on 32 vCPUs (AMD EPYC, Intel Xeon).", "first relaxation of a capacitor with the learned potential PET-MAD, 18 runs (178 to 220 atoms): 14 to 28 s each on 8 vCPUs (AMD EPYC, Intel Xeon).", "r²SCAN+rVV10 relaxation of a capacitor in VASP, with steps from PET-MAD, 19 runs (178 to 220 atoms): 2,758 to 12,395 s each on 32 vCPUs (AMD EPYC, Intel Xeon).", "r²SCAN+rVV10 single point of a capacitor in VASP, with Bader charges by critic2, 3 runs (214 to 220 atoms): 1,920 to 2,128 s each on 32 vCPUs (AMD EPYC, Intel Xeon).", "PBEsol, LDA, RPBE single points of a capacitor in VASP, 3 runs (214 to 220 atoms): 1,961 to 2,967 s each on 32 vCPUs (AMD EPYC, Intel Xeon).", "PBEsol single point of a capacitor in VASP, 3 runs (214 to 220 atoms): 1,887 to 3,545 s each on 32 vCPUs (AMD EPYC, Intel Xeon).", "r²SCAN+rVV10 single point of a capacitor with spin in VASP, 3 runs (214 to 220 atoms): 4,688 to 5,208 s each on 32 vCPUs (AMD EPYC).", "TASK single point of a capacitor in VASP, 3 runs (214 to 220 atoms): 1,666 to 2,896 s each on 32 vCPUs (AMD EPYC).", "r²SCAN+rVV10 band edges and Berry phase of a crystal that repeats the film's middle in VASP, 3 runs (12 atoms): 77 to 106 s each on 32 vCPUs (AMD EPYC, Intel Xeon)."]}